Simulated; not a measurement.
{"formula": "Ce3InC", "space_group": "Pm-3m", "property": "a calculation that gave no result", "of": {"calculation": "magnetocrystalline anisotropy", "settings": {"functional": "r2SCAN", "self-consistent": false}}, "method": {"name": "magnetocrystalline anisotropy, for the crystal as relaxed in r²SCAN", "program": "dft"}, "notes": ["The remaining notes are on the crystal's structure and ground state.", "r²SCAN leaves the 4f electron of trivalent Ce at the Fermi level, which can make an insulator a metal. A partly filled 4f shell has several states in r²SCAN, and a calculation can end in one that is up to 0.1 eV per atom above the lowest.", "r²SCAN can give a metal moments that are too large, or that the real one lacks, and can choose the wrong order."], "caution": "The crystal's structure or ground state is in some doubt; see the notes after the results.", "structure": {"cell": {"a": 5.045}, "sites": [["Ce", "3c", 0, 0.5, 0.5], ["In", "1a", 0, 0, 0], ["C", "1b", 0.5, 0.5, 0.5]], "relaxed_in": "r²SCAN", "starting_structure": "a measured one from the Crystallography Open Database"}, "ground_state": {"method": "r²SCAN", "program": "dft", "energy_above_hull_meV_per_atom": 0, "magnetic_order": "ferromagnetic"}, "notes_on_the_results": {"notes": ["No orbital moments are given, since the spins' response to spin–orbit coupling could not be solved. By its cubic symmetry the crystal has no anisotropy of second order.", "The remaining notes are on the crystal's structure and ground state.", "Learned potentials relaxed some other structures of this formula and put them higher, and DFT didn't calculate them, so one may still be lower."]}, "run_times": {"this_calculation": ["r²SCAN single point with force-theorem magnetic anisotropy, stopped by an error (5 atoms, 500 k-points, spin-polarised): 11 s on 16 vCPUs (AMD EPYC)."]}}